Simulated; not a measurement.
{"formula": "NaZnCrCl6", "space_group": "P-31c", "property": "electric field gradients and quadrupole couplings", "method": {"name": "r²SCAN+U (U = 1 eV on Cr)", "program": "dft", "known_error": "In our tests on 74 crystals, none a known magnet or with a U, 83 quadrupole couplings lay typically 10% from the measured ones, but small ones can be far off, and in four salts with nearly degenerate d orbitals Fe's Mössbauer splittings were mostly 1.6 to 3 times too large."}, "notes": ["The gradients are for atoms at rest. Vzz is the tensor's principal value of largest size. A coupling is the size of eQVzz/h, for the isotope's tabulated quadrupole moment Q (Stone, IAEA, INDC(NDS)-0833, 2021).", "The gradients are those of the magnetic state, whose order, uneven filling of the orbitals or slight distortion can give a site a gradient or an asymmetry that the structure's symmetry forbids. Where it makes a site's atoms differ, the largest is given. An NQR line leaves out the hyperfine field of that order, which would split it.", "The remaining notes are on the crystal's structure and ground state.", "In our tests on five chlorides and bromides, the gap in r²SCAN with a U was up to 1.5 eV too narrow.", "r²SCAN+U can choose the wrong magnetic order, or give one to a crystal that really has none."], "caution": "The crystal's structure or ground state is in some doubt; see the notes after the results.", "values": {"sites": {"Na": {"Vzz_1e21_V_per_m2": -0.26, "asymmetry": 0.0, "isotope": "23Na", "quadrupole_coupling_size_MHz": 0.653, "highest_NQR_line_MHz": 0.327}, "Zn": {"Vzz_1e21_V_per_m2": 0.52, "asymmetry": 0.01, "isotope": "67Zn", "quadrupole_coupling_size_MHz": 1.53, "highest_NQR_line_MHz": 0.459}, "Cr": {"Vzz_1e21_V_per_m2": 0.109, "asymmetry": 0.06, "isotope": "53Cr", "quadrupole_coupling_size_MHz": 0.397, "highest_NQR_line_MHz": 0.198}, "Cl": {"Vzz_1e21_V_per_m2": -11.2, "asymmetry": 0.74, "Vzz_axis": "at 89° to its shortest bond (to Cr)", "isotope": "35Cl", "quadrupole_coupling_size_MHz": 22.2, "highest_NQR_line_MHz": 12.1}}}, "structure": {"cell": {"a": 6.216, "c": 12.223}, "sites": [["Na", "2b", 0, 0, 0], ["Zn", "2c", "1/3", "2/3", 0.25], ["Cr", "2d", "2/3", "1/3", 0.25], ["Cl", "12i", 0.0114, 0.3676, 0.639]], "relaxed_in": "r²SCAN+U (U = 1 eV on Cr)", "starting_structure": "a calculated one from the Alexandria database"}, "ground_state": {"method": "r²SCAN+U", "program": "dft", "energy_above_hull_meV_per_atom": 21, "magnetic_order": "antiferromagnetic", "kind_of_order_is_decided_in_this_method": false}, "notes_on_the_results": {"notes": ["By Löwdin's projections, Cl's p orbital along the axis of Vzz holds 1.96 electrons, and the two across it 1.80 each on average. These counts move charge from anions to cations, so they compare only between sites with like neighbours, and to about 0.03 electron. In our tests an imbalance of under 0.2 electron followed the gradient poorly.", "The remaining notes are on the crystal's structure and ground state.", "The magnetic order is undecided, since the lowest states are too close to rank with confidence."]}, "run_times": {"this_property": ["r²SCAN+U single point with electric field gradients (36 atoms, 54 k-points, spin-polarised): 33 s on 16 vCPUs (Intel Xeon).", "r²SCAN+U single point (36 atoms, 54 k-points, spin-polarised): 81 s on 16 vCPUs (Intel Xeon).", "Together these used 30 vCPU-minutes."]}}